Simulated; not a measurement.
{"formula": "Cr3Pd12Ga", "space_group": "P4/mmm", "property": "electric field gradients and quadrupole couplings", "method": {"name": "r²SCAN", "program": "our DFT code", "known_error": "In our tests on 74 crystals, none a known magnet or with a U, 83 quadrupole couplings lay typically 10% from the measured ones, but small ones can be far off, and in four salts with nearly degenerate d orbitals Fe's Mössbauer splittings were mostly 1.6 to 3 times too large."}, "notes": ["The gradients are for atoms at rest. Vzz is the tensor's principal value of largest size. A coupling is the size of eQVzz/h, for the isotope's tabulated quadrupole moment Q (Stone, IAEA, INDC(NDS)-0833, 2021). A site's number counts its element's sites in the structure's order.", "The gradients are those of the magnetic state, whose order, uneven filling of the orbitals or slight distortion can give a site a gradient or an asymmetry that the structure's symmetry forbids. Where it makes a site's atoms differ, the largest is given. An NQR line leaves out the hyperfine field of that order, which would split it.", "The remaining notes are on the crystal's structure and ground state.", "r²SCAN puts the magnetic metals Cr, Fe and Co too low in energy beside many of their compounds, so one that has been made can seem unstable, most of all where that element is among its competing phases.", "r²SCAN can give a metal moments that are too large, or that the real one lacks, and can choose the wrong order."], "caution": "Some of these results are doubtful; see the notes after them.", "values": {"sites": {"Cr1": {"Vzz_1e21_V_per_m2": null}, "Cr2": {"Vzz_1e21_V_per_m2": 0.3, "asymmetry": 0.0, "isotope": "53Cr", "quadrupole_coupling_size_MHz": 1.1, "highest_NQR_line_MHz": 0.552}, "Pd1": {"Vzz_1e21_V_per_m2": -3.9, "asymmetry": 0.0, "isotope": "105Pd", "quadrupole_coupling_size_MHz": 62.2, "highest_NQR_line_MHz": 18.6}, "Pd2": {"Vzz_1e21_V_per_m2": -4.35, "asymmetry": 0.0, "isotope": "105Pd", "quadrupole_coupling_size_MHz": 69.5, "highest_NQR_line_MHz": 20.8}, "Pd3": {"Vzz_1e21_V_per_m2": -4.09, "asymmetry": 0.0, "isotope": "105Pd", "quadrupole_coupling_size_MHz": 65.2, "highest_NQR_line_MHz": 19.6}, "Pd4": {"Vzz_1e21_V_per_m2": -3.99, "asymmetry": 0.03, "isotope": "105Pd", "quadrupole_coupling_size_MHz": 63.7, "highest_NQR_line_MHz": 19.1}, "Pd5": {"Vzz_1e21_V_per_m2": -4.44, "asymmetry": 0.08, "isotope": "105Pd", "quadrupole_coupling_size_MHz": 70.9, "highest_NQR_line_MHz": 21.2}, "Ga": {"Vzz_1e21_V_per_m2": -0.51, "asymmetry": 0.0, "Vzz_axis": "along c", "isotope": "69Ga", "quadrupole_coupling_size_MHz": 2.13, "highest_NQR_line_MHz": 1.06}}}, "structure": {"cell": {"a": 3.899, "c": 15.481}, "sites": [["Cr", "1a", 0, 0, 0], ["Cr", "2g", 0, 0, 0.2503], ["Pd", "1c", 0.5, 0.5, 0], ["Pd", "1d", 0.5, 0.5, 0.5], ["Pd", "2h", 0.5, 0.5, 0.2505], ["Pd", "4i", 0, 0.5, 0.1253], ["Pd", "4i", 0, 0.5, 0.3762], ["Ga", "1b", 0, 0, 0.5]], "relaxed_in": "r²SCAN", "starting_structure": "a calculated one from the Alexandria database"}, "ground_state": {"method": "r²SCAN", "program": "our DFT code", "energy_above_hull_meV_per_atom": 13, "magnetic_order": "antiferromagnetic"}, "notes_on_the_results": {"notes": ["In 10²¹ V/m², Vzz comes out as +0.01 (asymmetry 0.00) at Cr1. That isn't given as a value, since it changes much with the k-points.", "By Löwdin's projections, Ga's p orbital along the axis of Vzz holds 0.73 electrons, and the two across it 0.68 each on average. These counts move charge from anions to cations, so they compare only between sites with like neighbours, and to about 0.03 electron. In our tests an imbalance of under 0.2 electron followed the gradient poorly.", "The gradient at Pd1, Pd2, Pd3, Pd4 and Pd5 is what is left of large parts that cancel. In our repeats of gradients over 0.3 × 10²¹ V/m² that passed our other checks, our DFT code's and VASP's sizes differed by over a quarter at 3 of 36 sites of Pd and 12 of 55 of Pt.", "At Cr2, Pd1, Pd2, Pd3, Pd4 and Pd5, a coarser mesh of k-points may change the gradient by up to a quarter, or by 0.04 × 10²¹ V/m² where it is small."]}, "run_times": {"this_property": ["Our DFT code, r²SCAN single point with electric field gradients, 2 runs (32 atoms, spin-polarised): 85 s (128 k-points) and 3.5 min (256 k-points) on 16 vCPUs.", "Our DFT code, r²SCAN single point (32 atoms, 384 k-points, spin-polarised): 2.6 min on 16 vCPUs (AMD EPYC).", "Together these used 2.0 vCPU-hours."]}}